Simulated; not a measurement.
{"series": "A free film of polar orthorhombic (Pca2₁) Hf0.5Zr0.5O2 with (011) faces, 8 layers of cations thick, at its crystal's own lattice, with n × (F⁻ added on the polarisation's positive face and O replaced by F on its negative one) in the cell", "what_changes": "the number n", "about": "These values are gathered from the members' own records, and the series may have further members that aren't given here. A pair of members is compared in the methods that have both. The methods disagree on it if two put it in opposite orders, each by more than any stated margin, and it's otherwise too close to tell if one is within that margin. Signs are counted likewise. A percentage is null where the mean size is within the margin. Agreement between methods doesn't show that they're right.", "quantities": [{"quantity": "the film's energy over the compound's usual crystal, against free HF and H2O at 0 K, in meV per cation", "methods_and_checks": ["Single points, in VASP unless another code is named, on r²SCAN+rVV10 structures that the learned potential PET-MAD searched, at 0 K with static nuclei. One-shot HSE06 is HSE06's energy and levels on r²SCAN+rVV10's orbitals, without self-consistency. It hasn't been checked against measurements. A search with twice the effort, from another seed, found a lower form, by over 0.02 J/m², in 3 of 34 films with an ending or moved ions that keep their phase. The largest gain was 0.09 J/m², or 8% of their mean surface energy. The records give the forms so found, but a film with no such start may have missed as much."], "members": [{"member": "n = 1", "note": "The bare film that its change counts from is only metastable, 0.35 J/m² over one that has left the phase, in r²SCAN+rVV10.", "r²SCAN+rVV10": 384.7, "r²SCAN": 331.3, "PBEsol": 316.0, "LDA": 357.6, "one-shot HSE06": 316.6, "HSE06": 316.2}, {"member": "n = 2", "note": "A film that we count as having left this phase is 0.10 J/m² lower in r²SCAN+rVV10. Its faces have over 11 μC/cm² of uncancelled charge. The bare film that its change counts from lies on another cut of the crystal, so that change includes rearranging the film from one cut to the other. The bare film that its change counts from is only metastable, 0.35 J/m² over one that has left the phase, in r²SCAN+rVV10. It seems to have split into two opposed polar domains, so no shift is given.", "r²SCAN+rVV10": 273.3, "r²SCAN": 234.8, "PBEsol": 237.8, "LDA": 248.5, "one-shot HSE06": 248.4, "HSE06": 247.6}], "agreement": {"margin": 3.0, "all methods": {"on_each_member's_sign": {"agree": 2, "disagree": 0}, "on_each_pair's_order": {"agree": 1, "disagree": 0}}, "r²SCAN against r²SCAN+rVV10": {"on_each_member's_sign": {"agree": 2, "disagree": 0}, "on_each_pair's_order": {"agree": 1, "disagree": 0}, "mean_difference": -45.9, "mean_absolute_difference_as_percent_of_the_mean_size": 14.0, "mean_absolute_difference_in_changes_between_members_as_percent_of_their_mean_size": 13.4}, "PBEsol against r²SCAN+rVV10": {"on_each_member's_sign": {"agree": 2, "disagree": 0}, "on_each_pair's_order": {"agree": 1, "disagree": 0}, "mean_difference": -52.1, "mean_absolute_difference_as_percent_of_the_mean_size": 15.8, "mean_absolute_difference_in_changes_between_members_as_percent_of_their_mean_size": 29.8}, "LDA against r²SCAN+rVV10": {"on_each_member's_sign": {"agree": 2, "disagree": 0}, "on_each_pair's_order": {"agree": 1, "disagree": 0}, "mean_difference": -25.9, "mean_absolute_difference_as_percent_of_the_mean_size": 7.9, "mean_absolute_difference_in_changes_between_members_as_percent_of_their_mean_size": 2.1}, "one-shot HSE06 against r²SCAN+rVV10": {"on_each_member's_sign": {"agree": 2, "disagree": 0}, "on_each_pair's_order": {"agree": 1, "disagree": 0}, "mean_difference": -46.5, "mean_absolute_difference_as_percent_of_the_mean_size": 14.1, "mean_absolute_difference_in_changes_between_members_as_percent_of_their_mean_size": 38.8}, "HSE06 against r²SCAN+rVV10": {"on_each_member's_sign": {"agree": 2, "disagree": 0}, "on_each_pair's_order": {"agree": 1, "disagree": 0}, "mean_difference": -47.1, "mean_absolute_difference_as_percent_of_the_mean_size": 14.3, "mean_absolute_difference_in_changes_between_members_as_percent_of_their_mean_size": 38.4}}}, {"quantity": "the film's gap, in eV", "methods_and_checks": ["Single points, in VASP unless another code is named, on r²SCAN+rVV10 structures that the learned potential PET-MAD searched, at 0 K with static nuclei. One-shot HSE06 is HSE06's energy and levels on r²SCAN+rVV10's orbitals, without self-consistency. The crystals' ionisation energies in HSE06, one-shot or self-consistent, against 9 from photoemission on oxides and GaN: 7% off on average (our mark is 10%), and 3 are too large in size; the changes between them are 71% off (mark 50%), and 24 of 27 go the right way. This missed our marks. A search with twice the effort, from another seed, found a lower form, by over 0.02 J/m², in 3 of 34 films with an ending or moved ions that keep their phase. The largest gain was 0.09 J/m², or 8% of their mean surface energy. The records give the forms so found, but a film with no such start may have missed as much. One-shot gaps are wider than self-consistent ones by 10% in TiO2, 32% in CeO2, and within 5% of them in our other compounds that had both."], "members": [{"member": "n = 1", "note": "The bare film that its change counts from is only metastable, 0.35 J/m² over one that has left the phase, in r²SCAN+rVV10.", "r²SCAN+rVV10": 4.12, "one-shot HSE06": 5.33, "HSE06": 5.12}, {"member": "n = 2", "note": "A film that we count as having left this phase is 0.10 J/m² lower in r²SCAN+rVV10. Its faces have over 11 μC/cm² of uncancelled charge. The bare film that its change counts from lies on another cut of the crystal, so that change includes rearranging the film from one cut to the other. The bare film that its change counts from is only metastable, 0.35 J/m² over one that has left the phase, in r²SCAN+rVV10. It seems to have split into two opposed polar domains, so no shift is given.", "r²SCAN+rVV10": 3.73, "one-shot HSE06": 4.93, "HSE06": 4.73}], "agreement": {"margin": 0.05, "all methods": {"on_each_member's_sign": {"agree": 2, "disagree": 0}, "on_each_pair's_order": {"agree": 1, "disagree": 0}}, "one-shot HSE06 against r²SCAN+rVV10": {"on_each_member's_sign": {"agree": 2, "disagree": 0}, "on_each_pair's_order": {"agree": 1, "disagree": 0}, "mean_difference": 1.2, "mean_absolute_difference_as_percent_of_the_mean_size": 30.7, "mean_absolute_difference_in_changes_between_members_as_percent_of_their_mean_size": 2.6}, "HSE06 against r²SCAN+rVV10": {"on_each_member's_sign": {"agree": 2, "disagree": 0}, "on_each_pair's_order": {"agree": 1, "disagree": 0}, "mean_difference": 1.0, "mean_absolute_difference_as_percent_of_the_mean_size": 25.5, "mean_absolute_difference_in_changes_between_members_as_percent_of_their_mean_size": 0.0}}}, {"quantity": "the energy of the change from the bare film, against free HF and H2O at 0 K, in eV for each pair of charges", "methods_and_checks": ["Single points, in VASP unless another code is named, on r²SCAN+rVV10 structures that the learned potential PET-MAD searched, at 0 K with static nuclei. One-shot HSE06 is HSE06's energy and levels on r²SCAN+rVV10's orbitals, without self-consistency. It hasn't been checked against measurements. A search with twice the effort, from another seed, found a lower form, by over 0.02 J/m², in 3 of 34 films with an ending or moved ions that keep their phase. The largest gain was 0.09 J/m², or 8% of their mean surface energy. The records give the forms so found, but a film with no such start may have missed as much."], "members": [{"member": "n = 1", "note": "The bare film that its change counts from is only metastable, 0.35 J/m² over one that has left the phase, in r²SCAN+rVV10.", "r²SCAN+rVV10": -3.985, "r²SCAN": -3.89, "PBEsol": -3.558, "LDA": -3.757, "one-shot HSE06": -3.645, "HSE06": -3.637}, {"member": "n = 2", "note": "A film that we count as having left this phase is 0.10 J/m² lower in r²SCAN+rVV10. Its faces have over 11 μC/cm² of uncancelled charge. The bare film that its change counts from lies on another cut of the crystal, so that change includes rearranging the film from one cut to the other. The bare film that its change counts from is only metastable, 0.35 J/m² over one that has left the phase, in r²SCAN+rVV10. It seems to have split into two opposed polar domains, so no shift is given.", "r²SCAN+rVV10": -2.883, "r²SCAN": -2.717, "PBEsol": -2.404, "LDA": -2.752, "one-shot HSE06": -2.368, "HSE06": -2.367}], "agreement": {"margin": 0.03, "all methods": {"on_each_member's_sign": {"agree": 2, "disagree": 0}, "on_each_pair's_order": {"agree": 1, "disagree": 0}}, "r²SCAN against r²SCAN+rVV10": {"on_each_member's_sign": {"agree": 2, "disagree": 0}, "on_each_pair's_order": {"agree": 1, "disagree": 0}, "mean_difference": 0.13, "mean_absolute_difference_as_percent_of_the_mean_size": 3.8, "mean_absolute_difference_in_changes_between_members_as_percent_of_their_mean_size": 6.4}, "PBEsol against r²SCAN+rVV10": {"on_each_member's_sign": {"agree": 2, "disagree": 0}, "on_each_pair's_order": {"agree": 1, "disagree": 0}, "mean_difference": 0.453, "mean_absolute_difference_as_percent_of_the_mean_size": 13.2, "mean_absolute_difference_in_changes_between_members_as_percent_of_their_mean_size": 4.7}, "LDA against r²SCAN+rVV10": {"on_each_member's_sign": {"agree": 2, "disagree": 0}, "on_each_pair's_order": {"agree": 1, "disagree": 0}, "mean_difference": 0.179, "mean_absolute_difference_as_percent_of_the_mean_size": 5.2, "mean_absolute_difference_in_changes_between_members_as_percent_of_their_mean_size": 8.8}, "one-shot HSE06 against r²SCAN+rVV10": {"on_each_member's_sign": {"agree": 2, "disagree": 0}, "on_each_pair's_order": {"agree": 1, "disagree": 0}, "mean_difference": 0.427, "mean_absolute_difference_as_percent_of_the_mean_size": 12.4, "mean_absolute_difference_in_changes_between_members_as_percent_of_their_mean_size": 15.9}, "HSE06 against r²SCAN+rVV10": {"on_each_member's_sign": {"agree": 2, "disagree": 0}, "on_each_pair's_order": {"agree": 1, "disagree": 0}, "mean_difference": 0.432, "mean_absolute_difference_as_percent_of_the_mean_size": 12.6, "mean_absolute_difference_in_changes_between_members_as_percent_of_their_mean_size": 15.2}}}, {"quantity": "the vacuum's level beside the polarisation's negative face, over that beside its positive one, in eV", "methods_and_checks": ["Single points, in VASP unless another code is named, on r²SCAN+rVV10 structures that the learned potential PET-MAD searched, at 0 K with static nuclei. One-shot HSE06 is HSE06's energy and levels on r²SCAN+rVV10's orbitals, without self-consistency. It hasn't been checked against measurements. A search with twice the effort, from another seed, found a lower form, by over 0.02 J/m², in 3 of 34 films with an ending or moved ions that keep their phase. The largest gain was 0.09 J/m², or 8% of their mean surface energy. The records give the forms so found, but a film with no such start may have missed as much."], "members": [{"member": "n = 1", "note": "The bare film that its change counts from is only metastable, 0.35 J/m² over one that has left the phase, in r²SCAN+rVV10.", "r²SCAN+rVV10": -2.03, "r²SCAN": -2.04, "PBEsol": -1.9, "LDA": -1.87}, {"member": "n = 2", "note": "A film that we count as having left this phase is 0.10 J/m² lower in r²SCAN+rVV10. Its faces have over 11 μC/cm² of uncancelled charge. The bare film that its change counts from lies on another cut of the crystal, so that change includes rearranging the film from one cut to the other. The bare film that its change counts from is only metastable, 0.35 J/m² over one that has left the phase, in r²SCAN+rVV10. It seems to have split into two opposed polar domains, so no shift is given.", "r²SCAN+rVV10": -0.42, "r²SCAN": -0.42, "PBEsol": -0.39, "LDA": -0.38}], "agreement": {"margin": 0.05, "all methods": {"on_each_member's_sign": {"agree": 2, "disagree": 0}, "on_each_pair's_order": {"agree": 1, "disagree": 0}}, "r²SCAN against r²SCAN+rVV10": {"on_each_member's_sign": {"agree": 2, "disagree": 0}, "on_each_pair's_order": {"agree": 1, "disagree": 0}, "mean_difference": -0.005, "mean_absolute_difference_as_percent_of_the_mean_size": 0.4, "mean_absolute_difference_in_changes_between_members_as_percent_of_their_mean_size": 0.6}, "PBEsol against r²SCAN+rVV10": {"on_each_member's_sign": {"agree": 2, "disagree": 0}, "on_each_pair's_order": {"agree": 1, "disagree": 0}, "mean_difference": 0.08, "mean_absolute_difference_as_percent_of_the_mean_size": 6.5, "mean_absolute_difference_in_changes_between_members_as_percent_of_their_mean_size": 6.2}, "LDA against r²SCAN+rVV10": {"on_each_member's_sign": {"agree": 2, "disagree": 0}, "on_each_pair's_order": {"agree": 1, "disagree": 0}, "mean_difference": 0.1, "mean_absolute_difference_as_percent_of_the_mean_size": 8.2, "mean_absolute_difference_in_changes_between_members_as_percent_of_their_mean_size": 7.5}}}]}